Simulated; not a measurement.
{"formula": "Ba4Sn3O10", "space_group": "I4/mmm", "property": "band gap under pressure", "method": {"name": "r²SCAN, from cells of slightly less and more volume with the shape and atoms relaxed, at 0 K", "program": "dft", "known_error": "In our tests of r²SCAN on nine mostly stiff crystals without moments, the gap's dE/d ln V was on average 1.0 eV from the measured one and its dE/dP 7 meV per GPa, though a soft crystal's error per GPa can be many times that."}, "notes": ["The slopes leave out spin–orbit coupling, which can change them.", "The remaining notes are on the crystal's structure and ground state.", "The gap of an oxide of Zn, Cd, In or tetravalent Sn in r²SCAN is often half the real one."], "structure": {"cell": {"a": 4.143, "c": 29.83}, "sites": [["Ba", "4e", 0, 0, 0.2969], ["Ba", "4e", 0, 0, 0.4313], ["Sn", "2a", 0, 0, 0], ["Sn", "4e", 0, 0, 0.1388], ["O", "4c", 0, 0.5, 0], ["O", "4e", 0, 0, 0.0692], ["O", "4e", 0, 0, 0.2078], ["O", "8g", 0, 0.5, 0.1379]], "relaxed_in": "r²SCAN", "starting_structure": "a calculated one from the Alexandria database"}, "values": {"gap_slope_with_pressure_meV_per_GPa": 79.1, "gap_slope_with_log_volume_eV": -10.6, "least_direct_gap_slope_with_log_volume_eV": -10.1, "hydrostatic_bulk_modulus_GPa": 133}, "ground_state": {"method": "r²SCAN", "program": "dft", "energy_above_hull_meV_per_atom": 0, "band_gap_eV": 2.2, "band_gap_with_spin_orbit_eV": 2.2, "magnetic_order": "none"}, "notes_on_the_results": {"notes": ["With 2% less and more volume (steps of 0.02 in ln V), and the shape and atoms relaxed, the pressure changes by +2.81 and −2.52 GPa, which is a bulk modulus of 133 GPa. Each 1% of volume changes a by 0.33% and c by 0.35%.", "The r²SCAN gap changes by +217 meV when squeezed and by −205 meV when stretched, so dE/d ln V is −10.55 eV and dE/dP is 79.1 meV per GPa.", "The least direct gap changes by +206 meV when squeezed and by −198 meV when stretched, so its dE/d ln V is −10.09 eV and its dE/dP is 75.6 meV per GPa."]}, "run_times": {"this_property": ["r²SCAN relaxation in a fixed cell, 5 runs (17 atoms, 243 k-points): from 10 s (3 steps) to 22 s (5 steps) on 16 vCPUs (AMD EPYC), summing to 80 s.", "r²SCAN single point with band energies, 3 runs (17 atoms, 49 k-points, bands at 35 k-points): 20 to 23 s each on 4 vCPUs (AMD EPYC), summing to 63 s.", "Together these used 26 vCPU-minutes."]}}